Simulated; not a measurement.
{"formula": "Ca2In4Bi3", "space_group": "C2/m", "property": "orbital make-up of the electronic states", "method": {"name": "r²SCAN+rVV10, with Löwdin's projections of the states", "program": "our DFT code", "known_error": "In our tests on 61 crystals, our DFT code and VASP agreed within 0.05 eV on a centre and 1 point on a share nine times in ten, but another choice of orbitals often changes a share by 10 to 60% of itself, and typically moves a centre by 0.1 eV, or by 0.3 for an early metal's d and 0.7 for a metal's p."}, "notes": ["Our DFT code projects the states on free atoms' orbitals, made orthogonal by Löwdin's method, and our own script averages over energy, so counts and shares are approximate.", "A shell's centre is the mean energy of the middle 80% of its filled states, over all its element's atoms, and its marks are the means around their 10% and 90% points. Its count includes its share of the bonds, so a formally empty shell has one too.", "Energies are from the Fermi level, and states are counted down to −17 eV. A shell may have gaps between its marks, so its centre is a mean and needn't be a level. Weight in a distant band can pull a mark far out, and the centre too.", "Densities of states are of both spins, and are converged to about 5%, except beside narrow peaks and in dips. Those at the Fermi level are averaged over about 0.1 eV, so beside a steep edge they take in its tail.", "The rest of the states lies in shells that aren't named, such as most elements' outer s, or in no orbital, as between the atoms. Most metals' empty p shells aren't projected on, so their neighbours' counts and shares take in part of that weight.", "The empty d shell of Ca is projected on for the shares, and not for the counts.", "The d shell of Ca is wide enough to take in part of the neighbours' states, so its weight at the Fermi level can be too high.", "These states are calculated without spin–orbit coupling, which would split Bi 6p and In 5p."], "structure": {"cell": {"a": 11.863, "b": 4.31, "c": 11.077, "beta": 115.85}, "sites": [["Ca", "4i", 0.3388, 0, 0.773], ["In", "4i", 0.0332, 0, 0.6876], ["In", "4i", 0.3283, 0, 0.0962], ["Bi", "2a", 0, 0, 0], ["Bi", "4i", 0.3519, 0, 0.4761]], "relaxed_in": "r²SCAN+rVV10", "starting_structure": "a calculated one from the Alexandria database"}, "values": {"filled_shells": {"In 5s": {"electrons_per_atom": 1.4, "centre_eV": -4.98, "lower_mark_eV": -7.7, "upper_mark_eV": -1.2}, "In 5p": {"electrons_per_atom": 2.0, "centre_eV": null, "lower_mark_eV": null, "upper_mark_eV": -0.5}, "Bi 6s": {"electrons_per_atom": 1.8, "centre_eV": -10.85, "lower_mark_eV": -12.1, "upper_mark_eV": -5.9}, "Bi 6p": {"electrons_per_atom": 3.5, "centre_eV": -2.56, "lower_mark_eV": -5.6, "upper_mark_eV": -0.7}}, "states_at_the_fermi_level_per_eV_per_atom": 0.49, "mean_states_per_eV_per_atom_in_ranges_from_the_fermi_level": {"−1.5 to 0 eV": 0.47, "−0.3 to 0 eV": 0.45, "0 to 0.3 eV": 0.49, "0 to 1.5 eV": 0.5}, "shares_at_the_fermi_level_percent": {"Bi 6p": 33, "In 5p": 32, "Ca 3d": 18, "In 5s": 11, "Bi 6s": 2, "the rest": 4}, "states_at_the_fermi_level_per_eV_per_atom_of_its_element": {"Ca 3d": 0.39, "In 5s": 0.12, "In 5p": 0.35, "Bi 6s": 0.025, "Bi 6p": 0.49}}, "ground_state": {"method": "r²SCAN+rVV10", "program": "our DFT code", "energy_above_hull_meV_per_atom": 100, "magnetic_order": "none"}, "notes_on_the_results": {"notes": ["Part of In 5p lies far down, among the s bands, which pull its lower mark down to −9.0 eV, and can pull its centre too, which comes out at −3.11 eV, so neither is given as a value.", "Within 1.5 eV of the Fermi level the density of states, per eV and atom and averaged over about 0.1 eV, is highest (0.62) at the lower end of that range. Within 1.5 eV of the Fermi level it is lowest (0.38) at −0.65 eV."]}, "run_times": {"this_property": ["Our DFT code, r²SCAN+rVV10 single point with density of states, 2 runs (9 atoms, 9×9×9 k-mesh, 17×17×17 k-mesh for the density of states): 79 s to 2.6 min each on 16 vCPUs (AMD EPYC).", "Of these, the runs added for the analysis of the shells (methods run: r²SCAN+rVV10) used 21 vCPU-minutes.", "Of these, the runs added for the analysis of the Fermi level (methods run: r²SCAN+rVV10) used 41 vCPU-minutes.", "A calculation may also rest on runs that weren't added for it."]}}